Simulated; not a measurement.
{"formula": "KNaSO4", "space_group": "P3m1", "property": "phonon spectrum", "method": {"name": "harmonic phonons by finite displacements in r²SCAN", "program": "Our DFT code for the forces and phonopy 4.13 for the interpolation, with our own scripts for the force constants and sums", "known_error": "In our tests of r²SCAN, 11 of 136 crystals with a measured structure had an imaginary mode, and in 7 crystals whose lowest mode was at 20i to 73i cm⁻¹, VASP's lay within 9 cm⁻¹ of it."}, "notes": ["The force constants are from frozen waves at 4 distinct wavevectors, on a superlattice that is at least 11 Å across.", "The LO–TO splitting is from Born charges and ε∞ found by perturbation theory in our DFT code with r²SCAN.", "The optical frequencies at Γ are without the shift of the longitudinal modes.", "The zone's boundary is listed only where a wave doubles the cell.", "The dispersion's lines are in the reciprocal axes of the conventional cell, and run from Γ up to the wave that doubles the primitive cell. A point with * is interpolated, which is least sure for the lowest branches, and can make a real mode imaginary. At ζ = 0 the longitudinal modes have their shift for that direction.", "A negative frequency is an imaginary one.", "The remaining notes are on the crystal's structure and ground state.", "The gap in r²SCAN is typically 20 to 30% too narrow, by our tests."], "caution": "Some of these results are doubtful; see the notes after them.", "values": {"has_imaginary_modes": true, "most_imaginary_frequency_cm-1": -111, "most_imaginary_at": "Γ", "highest_frequency_cm-1": 1251, "optical_frequencies_at_gamma_cm-1": [-111, 38, 38, 63, 63, 85, 85, 131, 131, 136, 136, 138, 153, 157, 170, 175, 175, 197, 216, 216, 238, 438, 438, 446, 446, 606, 606, 607, 609, 609, 624, 993, 998, 1081, 1081, 1101, 1101, 1169, 1212], "highest_longitudinal_frequency_at_gamma_cm-1": 1251, "frequencies_at_zone_boundary_cm-1": {"A": [-111, -20, -20, 51, 51, 66, 66, 81, 81, 89, 123, 123, 129, 140, 140, 153, 166, 174, 174, 176, 218, 218, 222, 266, 439, 439, 445, 445, 606, 606, 609, 609, 619, 624, 995, 998, 1081, 1081, 1102, 1102, 1201, 1251], "M": [-93, 35, 54, 59, 81, 85, 93, 99, 108, 120, 125, 133, 139, 141, 152, 153, 160, 163, 170, 182, 196, 221, 221, 244, 434, 440, 446, 452, 605, 611, 612, 614, 616, 619, 991, 996, 1081, 1103, 1110, 1162, 1175, 1196], "L": [-93, -12, 67, 84, 85, 97, 99, 102, 106, 112, 121, 132, 139, 139, 150, 151, 160, 174, 182, 183, 196, 219, 219, 233, 437, 442, 443, 453, 606, 608, 608, 609, 618, 622, 991, 996, 1081, 1103, 1117, 1142, 1177, 1210]}, "dispersion_cm-1": {"(ζ, 0, 0)": {"ζ = 0": [-111, 0, 0, 0, 38, 42, 63, 78, 85, 113, 131, 131, 136, 137, 138, 153, 157, 170, 175, 188, 197, 216, 238, 259, 438, 438, 446, 446, 606, 607, 609, 609, 618, 624, 993, 998, 1081, 1085, 1101, 1169, 1175, 1212], "ζ = 1/4*": [-101, 25, 44, 50, 62, 75, 78, 94, 98, 116, 120, 123, 134, 141, 144, 154, 159, 169, 177, 179, 198, 219, 232, 251, 436, 440, 446, 448, 604, 607, 612, 612, 617, 622, 992, 997, 1081, 1097, 1102, 1166, 1175, 1204], "ζ = 1/2": [-93, 35, 54, 59, 81, 85, 93, 99, 108, 120, 125, 133, 139, 141, 152, 153, 160, 163, 170, 182, 196, 221, 221, 244, 434, 440, 446, 452, 605, 611, 612, 614, 616, 619, 991, 996, 1081, 1103, 1110, 1162, 1175, 1196]}, "(ζ, ζ, 0)": {"ζ = 0": [-111, 0, 0, 0, 38, 42, 63, 78, 85, 113, 131, 131, 136, 137, 138, 153, 157, 170, 175, 188, 197, 216, 238, 259, 438, 438, 446, 446, 606, 607, 609, 609, 618, 624, 993, 998, 1081, 1085, 1101, 1169, 1175, 1212], "ζ = 1/3*": [-86, 16, 71, 77, 78, 85, 97, 102, 104, 117, 129, 132, 143, 146, 152, 154, 155, 163, 172, 180, 192, 227, 227, 230, 434, 440, 446, 453, 599, 609, 613, 613, 620, 623, 991, 995, 1094, 1103, 1109, 1161, 1167, 1193], "ζ = 1/2": [-93, 35, 54, 59, 81, 85, 93, 99, 108, 120, 125, 133, 139, 141, 152, 153, 160, 163, 170, 182, 196, 221, 221, 244, 434, 440, 446, 452, 605, 611, 612, 614, 616, 619, 991, 996, 1081, 1103, 1110, 1162, 1175, 1196]}, "(0, 0, ζ)": {"ζ = 0": [-111, 0, 0, 0, 38, 38, 63, 63, 85, 85, 131, 131, 136, 136, 138, 153, 158, 175, 175, 184, 207, 216, 216, 284, 438, 438, 446, 446, 606, 606, 609, 609, 621, 625, 995, 998, 1081, 1081, 1101, 1101, 1200, 1251], "ζ = 1/4*": [-111, 18, 18, 42, 42, 55, 55, 57, 92, 92, 122, 122, 138, 140, 140, 153, 162, 174, 174, 178, 214, 217, 217, 276, 438, 438, 445, 445, 606, 606, 609, 609, 620, 624, 995, 998, 1081, 1081, 1101, 1101, 1200, 1251], "ζ = 1/2": [-111, -20, -20, 51, 51, 66, 66, 81, 81, 89, 123, 123, 129, 140, 140, 153, 166, 174, 174, 176, 218, 218, 222, 266, 439, 439, 445, 445, 606, 606, 609, 609, 619, 624, 995, 998, 1081, 1081, 1102, 1102, 1201, 1251]}}, "density_of_states": {"bin_width_cm-1": 100, "percent_of_modes": [16, 31, 8, 0, 10, 0, 14, 0, 0, 5, 3, 9, 2], "percent_imaginary": 2.6}, "mean_frequency_cm-1": null, "zero_point_energy_meV_per_atom": null, "vibrational_entropy_J_per_K_mol_atoms": null, "isochoric_heat_capacity_J_per_K_mol_atoms": null}, "structure": {"cell": {"a": 5.581, "c": 7.16}, "sites": [["K", "1a", 0, 0, 0], ["K", "1b", "1/3", "2/3", 0.3328], ["Na", "1a", 0, 0, 0.4988], ["Na", "1c", "2/3", "1/3", 0.7011], ["S", "1b", "1/3", "2/3", 0.7718], ["S", "1c", "2/3", "1/3", 0.2258], ["O", "1b", "1/3", "2/3", 0.9756], ["O", "1c", "2/3", "1/3", 0.0205], ["O", "3d", 0.1891, 0.8109, 0.6981], ["O", "3d", 0.8107, 0.1893, 0.2984]], "relaxed_in": "r²SCAN", "starting_structure": "a calculated one from the Materials Project"}, "ground_state": {"method": "r²SCAN", "program": "our DFT code", "energy_above_hull_meV_per_atom": 14, "magnetic_order": "none"}, "notes_on_the_results": {"notes": ["There are imaginary modes at 4 of the 4 wavevectors that were calculated. The lowest calculated mode is 111i cm⁻¹ at Γ. It has 100% of its kinetic energy on O, and moves the atoms mostly perpendicular to c. O moves furthest. So the crystal would distort at 0 K, unless zero-point motion prevents it. Heat can make such a structure stable, which harmonic phonons can't show.", "The sums over the modes don't count as values, since they need every mode to be real. With every imaginary mode, which is 2.6% of all, taken as a real one of the same size, the sums over the zone give a mean frequency of 416 cm⁻¹, a zero-point energy of 77.3 meV per atom, and at 298 K an entropy of 24.4 and a heat capacity of 17.8 J/(K·mol of atoms). The lowest gap in the spectrum runs from 284 to 434 cm⁻¹."]}, "run_times": {"this_property": ["Our DFT code, r²SCAN single point, 25 runs (14 atoms, 4×4×4 k-mesh): 12 to 18 s each on 4 vCPUs (AMD EPYC), summing to 6.0 min.", "Our DFT code, r²SCAN single point, 64 runs (28 atoms, 32 k-points): 6 to 13 s each on 16 vCPUs (AMD EPYC), summing to 10 min.", "Our DFT code, r²SCAN DFPT permittivity and Born charges with their ground state (14 atoms, 4×4×4 k-mesh, further k-points of its own for the field's response): 8 s on 16 vCPUs (AMD EPYC).", "phonopy, phonon spectrum and thermal properties from given force constants (14 atoms): 4 s on 4 vCPUs (AMD EPYC).", "phonopy, phonon density of states from given force constants (14 atoms): 3 s on 4 vCPUs (AMD EPYC).", "phonopy, phonon dispersion from given force constants (14 atoms): 2 s on 4 vCPUs (AMD EPYC).", "Together these used 3.2 vCPU-hours."]}}